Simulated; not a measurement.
{"formula": "Sn2B2O5", "space_group": "P1", "property": "large polarons", "method": {"name": "r²SCAN, by Fröhlich's model and Feynman's solution of it, from the band masses, the Born charges and the vibrations at Γ", "program": "dft", "known_error": "In our tests on six simple semiconductors and halides, the electrons' coupling lay within 20% of the value that follows from measurements in five (listed by Devreese, arXiv:cond-mat/0004497) and was half of it in CuCl (whose measured phonon we took from memory), and holes, edges of d or f bands and compounds of Pb, Bi or Po weren't tested."}, "notes": ["Spin–orbit coupling is left out. Where an edge is made of the levels of Sn, other than s levels, it can change that carrier's mass severalfold, and the other values change with the mass.", "Masses are in electron masses, at the polar phonons' energy from each band edge, and α is the Fröhlich coupling. The model leaves out short-range forces, which can trap a carrier whatever its α.", "Here k is in the reciprocal vectors of the cell that is given.", "The remaining notes are on the crystal's structure and ground state.", "The gap in r²SCAN is typically 20 to 30% too narrow, by our tests."], "values": {"electron_frohlich_coupling": 3.24, "electron_polaron_binding_meV": 171, "electron_polaron_mass_m_e": 2.7, "hole_frohlich_coupling": 5.98, "hole_polaron_binding_meV": null, "hole_polaron_mass_m_e": null, "mean_longitudinal_polar_phonon_meV": 51}, "structure": {"cell": {"a": 6.851, "b": 7.158, "c": 7.808, "alpha": 76.76, "beta": 77.17, "gamma": 72.99}, "sites": [["Sn", "1a", 0, 0, 0], ["Sn", "1a", 0.003, 0.0504, 0.5154], ["Sn", "1a", 0.1807, 0.5266, 0.3263], ["Sn", "1a", 0.5665, 0.9472, 0.8605], ["Sn", "1a", 0.6698, 0.468, 0.648], ["Sn", "1a", 0.7456, 0.4684, 0.179], ["B", "1a", 0.0379, 0.6313, 0.7962], ["B", "1a", 0.1864, 0.2974, 0.6969], ["B", "1a", 0.1968, 0.3375, 1.0013], ["B", "1a", 0.4974, 0.8446, 0.3984], ["B", "1a", 0.5226, 0.1455, 0.1619], ["B", "1a", 0.533, 0.1466, 0.4837], ["O", "1a", 0.0143, 0.259, 0.0804], ["O", "1a", 0.0453, 0.1679, 0.7296], ["O", "1a", 0.0676, 0.5101, 0.6732], ["O", "1a", 0.1181, 0.5547, 0.9507], ["O", "1a", 0.3061, 0.2517, 0.8409], ["O", "1a", 0.3227, 0.2792, 0.521], ["O", "1a", 0.3335, 0.3052, 0.1322], ["O", "1a", 0.4745, 0.9525, 0.2322], ["O", "1a", 0.5006, 0.6479, 0.4407], ["O", "1a", 0.5268, 0.9387, 0.5238], ["O", "1a", 0.6173, 0.2021, 0.2935], ["O", "1a", 0.6654, 0.1646, 0.6024], ["O", "1a", 0.6719, 0.1241, 0.9962], ["O", "1a", 0.903, 0.4072, 0.4052], ["O", "1a", 0.9259, 0.8256, 0.7657]], "relaxed_in": "r²SCAN", "starting_structure": "a guess, made by putting other elements into another crystal's structure, and relaxing or resizing it with learned potentials"}, "ground_state": {"method": "r²SCAN", "program": "dft", "energy_above_hull_meV_per_atom": 31, "magnetic_order": "none"}, "notes_on_the_results": {"notes": ["ε∞ is 4.29 and ε₀ is 13.3, and 1/ε∞ − 1/ε₀, as a mean over directions, is 0.158. The longitudinal polar modes that screen most lie between 18 and 138 meV. One mean stands for them only roughly.", "Electrons, at the zone-boundary point k = (0, 0.5, 0): the conductivity mass is 1.2, and α uses ⟨√m⟩² = 1.3. Summed over the polar modes, α is 3.24, and with a mean phonon of 50 meV the length √(ħ/2mω) is 7.5 Å. The polaron is bound by 171 meV, and its mass is 2.7. By direction and band, the masses run from about 0.84 to 2.9 or more, so one mass stands for them only roughly.", "Holes, at a point near k = (0.17, −0.19, 0.43): the conductivity mass is 3.9, and α uses ⟨√m⟩² = 4.5. Summed over the polar modes, α is 5.98, and with a mean phonon of 50 meV the length √(ħ/2mω) is 4.1 Å. The polaron is bound by 337 meV, and its mass is 43. With the band's anisotropy, the coupling is taken to add to the polaron's mass as α = 6.65 would in a round band. By direction and band, the masses run from about 2.5 to 11 or more, so one mass stands for them only roughly. The polaron's binding and mass count as no value, since so strongly coupled a carrier may well trap itself and hop, which a large polaron's model doesn't describe. At the zone-boundary point k = (0, 0.5, 0) the valence bands are within 0.03 eV of this edge, which a parabola with that conductivity mass wouldn't be, so the holes' values are rough."]}, "run_times": {"this_property": ["r²SCAN DFPT Γ-point phonons, permittivity and Born charges with their ground state (27 atoms, 48 k-points, further k-points of its own for the field's response): 7.0 min on 16 vCPUs (Intel Xeon).", "r²SCAN single point with band energies, 6 runs (27 atoms, 36 k-points): from 10 s (bands at 15 k-points) to 2.7 min (bands at 393 k-points) on 16 vCPUs (Intel Xeon), summing to 4.7 min.", "Together these used 3.1 vCPU-hours."]}}